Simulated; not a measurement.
{"formula": "ScCo2NiB", "space_group": "P4/mmm", "property": "altermagnetism and spin splitting", "method": {"name": "r²SCAN", "program": "The DFT code and BoltzTraP2 26.3.1", "known_error": "Its classing of a given order agreed with a second analysis for all 137 antiferromagnets in our tests, and r²SCAN overstated the largest splitting by 40% in the one metal that we set against photoemission (Yang et al., arXiv:2405.12575)."}, "notes": ["In the calculated order, spins are opposed in all of the Co–Co pairs at 2.73 Å and in none at 3.87 Å. The real crystal's pattern can be another.", "The remaining notes are on the crystal's structure and ground state.", "r²SCAN puts the magnetic metals Cr, Fe and Co too low in energy beside many of their compounds, so one that has been made can seem unstable, most of all where that element is among its competing phases.", "r²SCAN can give a metal moments that are too large, or that the real one lacks, and can choose the wrong order."], "caution": "Some of these results are doubtful; see the notes after them.", "values": {"is_altermagnet": true, "largest_spin_moment_within_a_sphere_μB": 1.19, "wave_type": "d", "mean_splitting_in_the_top_1_eV_of_filled_states_eV": 0.293, "mean_splitting_in_the_bottom_1_eV_of_empty_states_eV": 0.37, "largest_splitting_in_those_filled_states_eV": 1.463, "largest_spin_polarisation_of_a_current_percent": 6, "is_clearly_below_other_sorts_of_order": null, "best_other_order_less_best_altermagnet_meV_per_magnetic_atom": 5.0}, "structure": {"cell": {"a": 3.866, "c": 3.881}, "sites": [["Sc", "1a", 0, 0, 0], ["Co", "2e", 0, 0.5, 0.5], ["Ni", "1c", 0.5, 0.5, 0], ["B", "1d", 0.5, 0.5, 0.5]], "relaxed_in": "r²SCAN", "starting_structure": "a calculated one from the Alexandria database"}, "ground_state": {"method": "r²SCAN", "program": "dft", "energy_above_hull_meV_per_atom": 86, "magnetic_order": "antiferromagnetic"}, "notes_on_the_results": {"notes": ["Those differ slightly, which adds to the error of any difference between the runs, and can by itself fail a check.", "It is an altermagnet, of d-wave type. No translation or inversion takes one spin's atoms to the other's, but a fourfold rotation does. So the two spins' bands are split, with a sign that changes across two surfaces through Γ. Of the orders that were searched, the best that isn't an altermagnet lies 5 meV per Co higher. That compares the best order of each sort on the structure and k-points of the search's rougher runs, and so leaves out what each gains by relaxing. An order that alternates from cell to cell is no altermagnet. For each of the 5 distinct ways to double the cell, the one that is most like this order was also run, with no atom moved from this order's own relaxed structure. The lowest of those, which alternates across the (111) planes, lies 6 meV per Co higher. The energy that is given for the best other order counts the lowest of the doubled cells too.", "The splittings leave out spin–orbit coupling, and are between each band and the same band of the other spin at its k-point. A mean splitting is over a mesh of 1,009 k-points that is skewed to keep off the planes where symmetry allows no splitting. The largest splitting found in the top 1 eV of the filled states is 1.46 eV, between −1.47 and 0.00 eV from the Fermi level, at a point near k = (0.5, 0, 0.06). Bands are paired in order of energy, which understates a splitting where they cross. By BoltzTraP2, at 300 K and with one relaxation time for both spins, a current is polarised by up to 6%, one way along [0 1 0] and the other way along [1 0 0]. Here k is in the reciprocal axes of the conventional cell."]}, "run_times": {"this_property": ["r²SCAN single point with band energies (5 atoms, 1,458 k-points, bands at 504 k-points, spin-polarised): 14 s on 16 vCPUs (Intel Xeon).", "BoltzTraP2, band interpolation and Boltzmann transport for one spin (5 atoms, 4 bands, 1,900 irreducible k-points): 43 s on 16 vCPUs (AMD EPYC).", "r²SCAN single point, 6 runs (spin-polarised): from 35 s (5 atoms, 864 k-points) to 2.0 min (10 atoms, 432 k-points) on 4 vCPUs (Intel Xeon), summing to 7.1 min.", "r²SCAN single point (10 atoms, 432 k-points, spin-polarised): 3.4 min on 4 vCPUs (Intel Xeon).", "Together these used 57 vCPU-minutes."]}}